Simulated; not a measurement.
{"formula": "LaMg4Pt", "space_group": "Pmma", "property": "optical response and colour of a metal", "method": {"name": "r²SCAN", "program": "dft", "known_error": "In our tests on 21 metals, its reflectance near 633 nm missed the measured one by 4 percentage points in the median, but by 19 to 28 in copper, TiN and AuAl₂, and in an earlier test by 38 in VN."}, "notes": ["The spectrum is that of independent particles, without local fields or spin–orbit coupling. The free electrons' damping isn't calculated, but taken as 0.1 eV. The transitions between bands are smeared by 0.1 eV, and their lifetimes, which would smooth peaks and dips, are left out.", "A reflectance is a flat surface's at normal incidence, and the colour is that of its mirror reflection in daylight. They and ε are means over polarisations. The film is free-standing and has that mean ε, and the sunlight is AM1.5G. The sphere is far smaller than the wavelength, and a value for a range is a mean over photon energy.", "r²SCAN misplaces the f levels of La, so the transitions from or to them are unreliable.", "The lowest plasmon is taken as the first energy at which ε₁ rises through zero with an ε₂ under 2, or under 5 if that zero is sharp. The strongest peak of energy loss can lie far higher. Over 8 eV ε₁ often grazes zero, so the plasmon can be many eV wide, and another zero could have counted. Its energy hasn't been tested against measurement."], "structure": {"cell": {"a": 8.705, "b": 4.305, "c": 7.572}, "sites": [["La", "2e", 0.25, 0, 0.4051], ["Mg", "2a", 0, 0, 0], ["Mg", "2f", 0.25, 0.5, 0.039], ["Mg", "4j", 0.0648, 0.5, 0.7044], ["Pt", "2e", 0.25, 0, 0.7955]], "relaxed_in": "r²SCAN", "starting_structure": "a guess, made by putting other elements into a known structure and scaling its cell"}, "values": {"unscreened_plasma_energy_of_free_electrons_eV": 3.4, "least_unscreened_plasma_energy_over_polarisations_eV": 2.79, "polarisation_of_plasmon_and_onset": "along b", "lowest_plasmon_eV": 11.11, "interband_onset_eV": null, "reflectance_percent": {"450 nm": 60, "550 nm": 60, "633 nm": 68, "650 nm": 68}, "permittivity_at_633_nm": {"ε1": -12, "ε2": 16}, "interband_ε2": {"0.5 eV": 67, "0.75 eV": 48, "1 eV": 35, "1.25 eV": 32, "1.5 eV": 27, "2 eV": 15, "3 eV": 7.2, "5 eV": 4.6}, "plasmonic_quality_−ε1/ε2_at_633_nm": 0.75, "colour_CIELAB": {"L*": 83, "a*": 3, "b*": 3, "C*": 4}, "sunlight_absorbed_by_an_opaque_piece_percent": 35, "daylight_through_a_10_nm_film_percent": 31, "width_of_hyperbolic_range_eV": 0.0, "absorption_of_a_small_sphere_in_water_um2_per_um3": {"400 to 700 nm": 24, "700 to 1350 nm": 4.7}, "mean_interband_ε2_from_800_to_2500_nm": 40}, "ground_state": {"method": "r²SCAN", "program": "dft", "energy_above_hull_meV_per_atom": 20, "magnetic_order": "none"}, "notes_on_the_results": {"notes": ["The free electrons' plasma energy is 3.40 eV (3.1 along a, 4.1 along b and 2.8 along c). The plasmon is given for light polarised along b, where the crystal conducts best. With the transitions between bands, the lowest plasmon lies at 11.11 eV, where that polarisation's ε₁ rises through zero and ε₂, with the free electrons' part, is 0.63.", "For light polarised along b, the ε₂ of the transitions between bands is already over 1 at 0.3 eV, the lowest energy that is looked at, so no onset is given. A clear window, in which it stays under 1 just above the plasmon, is looked for only where the plasmon lies under 5 eV.", "At 633 nm, depending on the polarisation, it reflects 67% along a, 72% along b and 65% along c, a contrast of 7 points.", "The absorption of a small sphere of it in water has no strong, clear peak between 0.5 and 5 eV, but rises to 110 μm² per μm³ by 5 eV. The sphere's plasmon needs ε₁ near −3.5 and a small ε₂."]}, "run_times": {"this_property": ["r²SCAN single point with independent-particle optics (12 atoms, 224 k-points, 112-point k-mesh for the optics, 185 bands, k·p interpolation between the k-points): 2.4 min on 4 vCPUs (AMD EPYC)."]}}